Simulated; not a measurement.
{"formula": "K2ScNpTe4", "space_group": "P2/m", "property": "refractive index and optical absorption", "method": {"name": "r²SCAN+rVV10 by independent particles, moved to HSE06's gap, without excitons, local fields, phonons or spin–orbit coupling", "program": "dft", "known_error": "We have no test on magnets, and in our tests on 54 other crystals with direct gaps over 1.2 eV, it missed the refractive index measured below the gap by 3% on average."}, "notes": ["Spin–orbit coupling, which is left out, splits a partly filled f shell, and may change the gap and this spectrum markedly.", "The onsets share the error of HSE06's gap. We have no test on such magnets, and in our tests on four magnetic dioxides of actinides HSE06 missed the measured gap by 0.3 eV on average.", "The remaining notes are on the crystal's structure and ground state.", "A partly filled 5f shell has several states in r²SCAN, and a calculation can end in one that is up to 0.1 eV per atom above the lowest, with another gap and another ranking of the magnetic orders.", "The ground state's moments on neptunium are the spins alone, without the orbital moments that spin–orbit coupling brings. The real moments on neptunium, and their order, may be quite different, or they may vanish.", "Spin–orbit coupling, which is left out, splits the 5f bands of neptunium, and may change the band gap markedly.", "With moments on an open 5f shell, the gap in r²SCAN+rVV10 was typically one to two thirds of HSE06's in our tests, both without spin–orbit coupling, which may narrow them.", "r²SCAN+rVV10 can choose the wrong magnetic order, or give one to a crystal that really has none."], "caution": "Some of these results are doubtful; see the notes after them.", "values": {"refractive_index_at_long_wavelengths": 2.59, "electronic_permittivity": 6.71, "refractive_index_at_589_nm": 3.28, "refractive_index_at_589_nm_by_polarisation": {"perpendicular to the ab plane": 2.63, "along a": 3.44, "along b": 3.73}, "birefringence_at_long_wavelengths": 0.362, "birefringence_at_589_nm": 1.1, "abbe_number": null, "onset_of_direct_absorption_at_1_per_μm_eV": 1.46, "onset_above_band_gap_eV": 0.02, "onset_of_direct_absorption_at_10_per_μm_eV": 2.11, "direct_absorption_at_589_nm_per_μm": 9.9, "efficiency_of_an_ideal_solar_cell_0.5_μm_thick_by_direct_absorption_percent": 27.3}, "structure": {"cell": {"a": 7.683, "b": 4.433, "c": 8.483, "beta": 107.55}, "sites": [["K", "1a", 0, 0, 0], ["K", "1e", 0.5, 0.5, 0], ["Sc", "1f", 0, 0.5, 0.5], ["Np", "1g", 0.5, 0, 0.5], ["Te", "2m", 0.22, 0, 0.7046], ["Te", "2n", 0.2468, 0.5, 0.2879]], "relaxed_in": "r²SCAN+rVV10", "starting_structure": "a calculated one from the Alexandria database"}, "ground_state": {"method": "r²SCAN+rVV10", "program": "dft", "energy_above_hull_meV_per_atom": 0, "magnetic_order": "antiferromagnetic"}, "notes_on_the_results": {"notes": ["Every transition is moved up by 0.79 eV, which makes the least direct gap 1.44 eV, as in HSE06. That is also its band gap.", "The transition across r²SCAN+rVV10's least direct gap is weak: its Kane energy 2|p|²/m is 0.25 eV, as a mean over polarisations. The first transition at that point whose mean Kane energy is 1 eV or more lies 0.55 eV higher.", "Some polarisation reaches 1 per μm at 1.44 eV, and at 2.10 eV all of them do, a spread of 0.65 eV. The first polarisation lies along b and the last along c, 90° apart. In between, the strongest absorption falls back to 0.72 per μm, at 1.92 eV.", "Up to 8 eV, the mean ε₂, smoothed by 0.1 eV, has 5 peaks, of which the lowest in energy and the most prominent are 0.57 at 1.6 eV, 4.2 at 2.4 eV, 7.8 at 3.4 eV and 7.3 at 7.4 eV.", "Light of 589 nm lies above the direct gap, so the index there is the real part of a complex one, which we haven't tested and which can change fast with the wavelength. The mean index doesn't rise from 656 nm to 486, where it is 2.97 and 2.54, so it has no Abbe number.", "Sunlight (AM1.5G) offers 31.2 mA/cm² above the band gap of 1.44 eV, of which a film 500 nm thick on a mirror, with no reflection at its front, absorbs 26.0. With only the radiative loss of a perfect absorber with that gap, a film's efficiency would be 27.3%. That is as uncertain as the absorption near the edge.", "The shift exceeds the gap that it corrects, so the strength of the absorption near the edge is uncertain. Where that absorption is strong, the index is uncertain too, even at long wavelengths. In a magnet one shift for all transitions is crude, and those within an ion's own shell, which colour many such crystals, are missing. With Np, spin–orbit coupling could lower the edge by anything from almost nothing to about 1.2 eV, and no value from this spectrum is corrected for that. If p, d or f levels of Np and Te form a band edge, spin–orbit coupling mixes them, which can brighten a weak or forbidden transition, though not one that parity forbids, and can shrink the spread between polarisations. r²SCAN+rVV10 misplaces the f levels of Np, so the transitions from or to them are unreliable."]}, "run_times": {"this_property": ["HSE06 single point with band energies (16 atoms, 18 k-points, bands at 6 k-points, spin-polarised): 25 min on 16 vCPUs (Intel Xeon).", "HSE06 single point with band energies (16 atoms, 18 k-points, bands at 6 k-points, spin-polarised): 9.7 min on 32 vCPUs (Intel Xeon).", "PBEsol+U single point, 3 runs (16 atoms, 6 k-points, spin-polarised): 9 s to 2.2 min each on 4 vCPUs, summing to 3.0 min.", "PBEsol+U search for the lowest filling of the orbitals (16 atoms, 6 k-points, spin-polarised, light settings): 1.9 min on 4 vCPUs (Intel Xeon).", "r²SCAN+rVV10 single point with independent-particle optics, 2 runs (16 atoms, 72 k-points, spin-polarised): 2.3 min (1 k-point for the optics, 61 empty bands) and 42 min (128 empty bands, k·p interpolation between the k-points) on 16 vCPUs (Intel Xeon).", "Together these used 24 vCPU-hours."]}}